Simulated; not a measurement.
{"formula": "Ag4PaF10", "space_group": "I4/m", "property": "plasma frequency and Fermi velocity", "method": {"name": "r²SCAN", "program": "The DFT code and BoltzTraP2 26.3.1", "known_error": "In our tests on 28 metals, its plasma frequencies missed the measured ones by 13% in the median and were mostly too high, most of all in the magnets Fe and FeSn, at 1.7 and 2.6 times the measured."}, "notes": ["BoltzTraP2 interpolated the bands from 352 irreducible k-points. The sums over the Fermi surface are at 300 K, without spin–orbit coupling. The plasma frequency is Drude's, unscreened. All electrons are taken to have one mean free path λ, which isn't calculated. Correlations that make electrons heavier are left out.", "In reality an actinide's 5f bands are much changed by spin–orbit coupling and by correlation, which are left out, so these figures are only a rough guide wherever those bands reach the Fermi level.", "These are the figures of the magnetic order that is given, and can change much with that order.", "The remaining notes are on the crystal's structure and ground state.", "Few compounds of Pa have been made, so a missing competing phase is likelier than usual.", "Without a U, r²SCAN can turn an insulating oxide or halide with moments into a metal.", "r²SCAN can give a metal moments that are too large, or that the real one lacks, and can choose the wrong order."], "caution": "The crystal's structure or ground state is in some doubt; see the notes after the results.", "structure": {"cell": {"a": 8.889, "c": 5.561}, "sites": [["Ag", "8h", 0.1887, 0.4129, 0], ["Pa", "2a", 0, 0, 0], ["F", "4d", 0, 0.5, 0.25], ["F", "16i", 0.1134, 0.1678, 0.2311]], "relaxed_in": "r²SCAN", "starting_structure": "a calculated one from the Alexandria database"}, "values": {"plasma_frequency_eV": 0.38, "rms_fermi_velocity_1e5_m_per_s": 0.27, "resistivity_times_mean_free_path_1e-16_ohm_m2": 102, "lowest_plasma_frequency_eV": 0.35, "highest_plasma_frequency_eV": 0.42, "resistivity_times_mean_free_path_along_best_axis_1e-16_ohm_m2": 82.1, "resistivity_times_mean_free_path_along_worst_axis_1e-16_ohm_m2": 115, "spin_polarisation_of_current_percent": -100}, "ground_state": {"method": "r²SCAN", "program": "dft", "energy_above_hull_meV_per_atom": 17, "magnetic_order": "ferromagnetic", "kind_of_order_is_decided_in_this_method": false}, "notes_on_the_results": {"notes": ["The plasma frequency is 0.35 eV in the ab plane and 0.42 along c, with a root mean square of 0.38.", "The resistivity times λ is 115 × 10⁻¹⁶ Ω m² in the ab plane and 82.1 along c, with a harmonic mean of 102.", "The mean plasma frequency is 0.00 eV for the majority spin and 0.38 eV for the minority spin, which add in squares. In these sums the two spins have 0.00 and 1.08 states per eV and atom. With one relaxation time, the current's spin polarisation is 100%, in favour of the minority spin.", "The remaining notes are on the crystal's structure and ground state.", "The magnetic order is undecided, since the lowest states are too close to rank with confidence.", "The ground state's Fermi level lies less than 0.1 eV below a gap of about 2.2 eV, with 1 hole between them for every 15 atoms."]}, "run_times": {"this_property": ["r²SCAN single point with band energies, 5 runs (15 atoms, 768 k-points, spin-polarised): from 23 s (bands at 50 k-points) to 62 s (bands at 320 k-points) on 16 vCPUs (Intel Xeon), summing to 3.5 min.", "BoltzTraP2, band interpolation and Boltzmann transport, 3 runs (15 atoms, 7 bands): from 2 s (50 irreducible k-points) to 3 s (352 irreducible k-points) on 4 vCPUs (AMD EPYC), summing to 8 s.", "Together these used 57 vCPU-minutes."]}}